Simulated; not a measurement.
{"formula": "Ti6Ge5", "space_group": "Ibam", "property": "surface energy and work function", "of": {"face": "(0 1 1)", "terminations": ["Ge, with Ge at 0.20 Å and Ti at 0.54 Å beneath it as cut", "Ge, with Ti at 0.34 Å beneath it as cut"]}, "method": {"name": "r²SCAN on a slab", "program": "dft", "known_error": "In our r²SCAN tests, work functions were 0.2 eV too low on average and up to 0.7 (37 faces of 16 crystals), and five elements' mean surface energies within 21% of measurement; compounds' are untested."}, "notes": ["The surface stress is rough: in our test on one face of a metal, it went from 0.8 to 1.9 N/m with the mesh and the thickness.", "The cut parts a slightly buckled plane of atoms, and a face that ends in the whole plane can have very different values.", "The cut breaks 28.5 Ti–Ge (2.58 to 2.94 Å), 22.8 Ti–Ti (2.61 to 3.44 Å) and 1.4 Ge–Ge (2.61 Å) bonds per nm², for the two new faces together.", "The slab's two sides differ, so its energy and stress are their means, and any pair of numbers is in the order of the terminations.", "The slab is bare and stoichiometric. A learned potential (PET-OMat) chose its cut and starting positions, from which r²SCAN relaxed it, with its middle held. A reconstruction may have been missed, and no other thickness was tried."], "structure": {"cell": {"a": 7.932, "b": 16.881, "c": 5.21}, "sites": [["Ti", "8g", 0, 0.3087, 0.25], ["Ti", "8j", 0.1132, 0.142, 0], ["Ti", "8j", 0.242, 0.4372, 0], ["Ge", "4a", 0, 0, 0.25], ["Ge", "8j", 0.0974, 0.5678, 0], ["Ge", "8j", 0.2005, 0.7892, 0]], "relaxed_in": "r²SCAN", "starting_structure": "a measured one from the Crystallography Open Database", "slab": {"atoms": 66, "thickness_A": 14.9, "surface_cell": {"a": 7.93, "b": 9.68, "gamma": 114.2}}}, "values": {"mean_surface_energy_J_per_m2": 1.69, "work_function_eV": [4.19, 4.27], "mean_tensile_surface_stress_averaged_over_directions_N_per_m": 1.2, "outer_atoms_move_out_from_slab_middle_A": [{"Ge": -0.15}, {"Ge": 0.04}]}, "ground_state": {"method": "r²SCAN", "program": "dft", "energy_above_hull_meV_per_atom": 15, "magnetic_order": "none"}, "run_times": {"this_property": ["The learned potential PET-OMat, first guess at the structure, which DFT may not use (22 atoms): 9 s on 4 vCPUs (AMD EPYC).", "The learned potential PET-OMat, screening and relaxations of candidate slabs, 3 runs (at most 112 atoms): from 51 s (1 face) to 3.2 min (14 faces) on 16 vCPUs, summing to 5.2 min.", "r²SCAN relaxation in a fixed cell, 4 runs (cell with vacuum): from 6.5 min (44 atoms, 28 k-points, 5 steps) to 28 min (66 atoms, 20 k-points, 6 steps) on 16 vCPUs (AMD EPYC), summing to 65 min.", "r²SCAN single point, 8 runs: from 59 s (22 atoms, 616 k-points) to 15 min (88 atoms, 42 k-points, cell with vacuum) on 16 vCPUs (AMD EPYC), summing to 47 min.", "Together these used 31 vCPU-hours.", "These runs were for 4 cuts of its faces together."]}}